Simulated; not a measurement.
{"formula": "Hf3Fe2Ru", "space_group": "P4/mmm", "property": "orbital make-up of the electronic states", "method": {"name": "r²SCAN, with Löwdin's projections of the states", "program": "our DFT code", "known_error": "In our tests on 61 crystals, our DFT code and VASP agreed within 0.05 eV on a centre and 1 point on a share nine times in ten, but another choice of orbitals often changes a share by 10 to 60% of itself, and typically moves a centre by 0.1 eV, or by 0.3 for an early metal's d and 0.7 for a metal's p."}, "notes": ["Our DFT code projects the states on free atoms' orbitals, made orthogonal by Löwdin's method, and our own script averages over energy, so counts and shares are approximate.", "A shell's centre is the mean energy of the middle 80% of its filled states, over all its element's atoms, and its marks are the means around their 10% and 90% points. Its count includes its share of the bonds, so a formally empty shell has one too.", "Energies are from the Fermi level, and states are counted down to −12 eV, or −17 for Hf 5d. A shell may have gaps between its marks, so its centre is a mean and needn't be a level. Weight in a distant band can pull a mark far out, and the centre too.", "Densities of states are of both spins, and are converged to about 5%, except beside narrow peaks and in dips. Those at the Fermi level are averaged over about 0.1 eV, so beside a steep edge they take in its tail.", "The rest of the states lies in shells that aren't named, such as most elements' outer s, or in no orbital, as between the atoms. Most metals' empty p shells aren't projected on, so their neighbours' counts and shares take in part of that weight.", "These states are calculated without spin–orbit coupling, which would split Hf 5d.", "The remaining notes are on the crystal's structure and ground state.", "r²SCAN puts the magnetic metals Cr, Fe and Co too low in energy beside many of their compounds, so one that has been made can seem unstable, most of all where that element is among its competing phases.", "r²SCAN can give a metal moments that are too large, or that the real one lacks, and can choose the wrong order."], "structure": {"cell": {"a": 3.183, "c": 9.449}, "sites": [["Hf", "1a", 0, 0, 0], ["Hf", "2g", 0, 0, 0.3271], ["Fe", "2h", 0.5, 0.5, 0.1645], ["Ru", "1d", 0.5, 0.5, 0.5]], "relaxed_in": "r²SCAN", "starting_structure": "a calculated one from the Alexandria database"}, "values": {"filled_shells": {"Hf 5d": {"electrons_per_atom": 3.0, "centre_eV": -2.48, "lower_mark_eV": -4.3, "upper_mark_eV": -0.9}, "Fe 3d": {"electrons_per_atom": 6.9, "centre_eV": -1.56, "lower_mark_eV": -3.0, "upper_mark_eV": -0.6}, "Ru 4d": {"electrons_per_atom": 7.4, "centre_eV": -2.7, "lower_mark_eV": -4.3, "upper_mark_eV": -1.3}}, "states_at_the_fermi_level_per_eV_per_atom": 0.23, "mean_states_per_eV_per_atom_in_ranges_from_the_fermi_level": {"−1.5 to 0 eV": 1.23, "−0.3 to 0 eV": 0.26, "0 to 0.3 eV": 0.29, "0 to 1.5 eV": 0.58}, "shares_at_the_fermi_level_percent": {"Hf 5d": 36, "Fe 3d": 34, "Ru 4d": 5, "the rest": 25}, "states_at_the_fermi_level_per_eV_per_atom_of_its_element": {"Hf 5d": 0.16, "Fe 3d": 0.23, "Ru 4d": 0.069}}, "ground_state": {"method": "r²SCAN", "program": "our DFT code", "energy_above_hull_meV_per_atom": 42, "magnetic_order": "antiferromagnetic"}, "notes_on_the_results": {"notes": ["Within 1.5 eV of the Fermi level the density of states, per eV and atom and averaged over about 0.1 eV, is highest (2.15) at the lower end of that range. Within 1.5 eV of the Fermi level it is lowest (0.22) at −0.05 eV."]}, "run_times": {"this_property": ["Our DFT code, r²SCAN single point with density of states (6 atoms, 484 k-points, 3,087-point k-mesh for the density of states, spin-polarised): 62 s on 16 vCPUs (AMD EPYC)."]}}